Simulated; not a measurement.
{"formula": "RbCuCl3", "space_group": "C2/c", "property": "relaxed structure and formation energy", "method": {"name": "r²SCAN", "program": "dft", "known_error": "On oxides and halides in our tests, it missed measured formation enthalpies by 0.07 eV per atom and volumes by 1% on average. Its competing phases and elements may have used any of our builds. Put on one zero, their energies agreed within 0.13 meV per atom in nine of ten, but about one magnetic run in fifty ended in another state."}, "notes": ["The hull is built from a list of measured and predicted phases of these elements, in the same method. Most of those were relaxed by a learned potential and then loosely by DFT, which in a few left the potential's cell as it was.", "In our tests the cohesive energies of 22 transition metals missed by 0.4 eV per atom on average, and a compound carries its elements' errors in proportion.", "A label such as Cu1 counts that element's sites, in the structure's order.", "The formation energy is relative to bcc Rb, fcc Cu and Cl₂ molecules.", "A real form can lie above another if it is made at high pressure or temperature. DFT can also misrank two forms, as r²SCAN puts rutile above anatase, and hcp Co above bcc.", "Its gap is called direct or indirect in the zone of the magnetic cell, which is twice as large as the crystal's primitive cell and folds its bands.", "r²SCAN can choose the wrong magnetic order, or give one to a crystal that really has none."], "caution": "Some of these results are doubtful; see the notes after them.", "values": {"formation_energy_eV_per_atom": -1.377, "energy_above_hull_meV_per_atom": 9, "cohesive_energy_eV_per_atom": 3.08, "band_gap_eV": 1.04, "gap_is_direct": false, "least_direct_gap_eV": 1.05, "density_g_per_cm3": 3.27, "volume_Å3_per_atom": 25.91, "magnetic_order": "antiferromagnetic", "kind_of_order_is_decided_in_this_method": true, "net_moment_μB_per_formula_unit": 0.0, "dimensions_of_bonding": 3, "is_polar": false, "nearest_neighbours_Å": {"Cu–Cl": 2.28, "Rb–Cl": 3.35}, "neighbours": {"Rb": "10 Cl at 3.35 to 3.82 Å [2 more Cl at 4.13 to 4.21 Å]", "Cu1": "6 Cl (2 at 2.28, 2 at 2.34 and 2 at 2.83 Å) [CuCl₆ octahedron, uneven bonds, angles 78 to 102°]", "Cu2": "6 Cl (2 at 2.29, 2 at 2.34 and 2 at 2.77 Å) [CuCl₆ octahedron, uneven bonds, angles 79 to 97°]", "Cl1": "2 Cu at 2.34 Å (83° apart) and 3 Rb (2 at 3.50 and 1 at 3.64 Å)", "Cl2": "2 Cu at 2.29 and 2.83 Å (74° apart) and 4 Rb at 3.39 to 3.82 Å", "Cl3": "2 Cu at 2.28 and 2.77 Å (75° apart) and 3 Rb (1 at 3.35, 1 at 3.47 and 1 at 3.52 Å)"}, "shortest_distances_of_other_pairs_Å": {"Cu–Cu": 3.11}, "lowest_mixture_of_other_formulas": [{"formula": "Rb3Cu2Cl7", "space_group": "Ccce", "share_of_atoms": 0.8, "formation_energy_eV_per_atom": -1.532, "structure_is_from": "the Materials Project"}, {"formula": "CuCl2", "space_group": "C2/m", "share_of_atoms": 0.2, "formation_energy_eV_per_atom": -0.755, "structure_is_from": "the Materials Project"}], "energy_above_that_mixture_meV_per_atom": 0}, "measured": ["Measured at an unlisted temperature, in space group C2: a = 11.932 Å, b = 6.844 Å, c = 12.244 Å and β = 91.93° (Crama, Journal of Solid State Chemistry 39, 168, 1981; COD 1527259). The relaxed volume is 3.7% larger. The relaxed crystal is more symmetric than the measured one: its cell's shape differs by strains of up to 0.4%, and its atoms are displaced by up to 0.24 Å.", "The measured magnetic order is antiferromagnetic, in an incommensurate helical pattern close to the 120° structure, by neutron diffraction, on a powder, at low temperature, for the crystal whose published structure has space group C2 (quoted by Maruyama et al., arXiv:cond-mat/0010388, 2000).", "The measured Néel temperature is 18.9 K, the upper of two very close transitions, from the heat capacity, for the crystal whose published structure has space group C2 (quoted by Maruyama et al., arXiv:cond-mat/0010388, 2000).", "A real order can be non-collinear, or repeat over a longer distance than any of the few arrangements that are calculated.", "Measured on RbCuCl3 (Pbcn): volume 25.63 Å³/atom (diffraction)."], "structure": {"cell": {"a": 12.109, "b": 6.925, "c": 12.366, "beta": 91.57}, "sites": [["Rb", "8f", 0.1667, 0.4758, 0.3729], ["Cu", "4a", 0, 0, 0], ["Cu", "4e", 0, 0.9505, 0.25], ["Cl", "8f", 0.0729, 0.1923, 0.1403], ["Cl", "8f", 0.0844, 0.2793, 0.6474], ["Cl", "8f", 0.1621, 0.0207, 0.9111]], "relaxed_in": "r²SCAN", "before_relaxation": {"source": "a measured one from the Crystallography Open Database", "space_group": "C2", "cell": {"a": 11.932, "b": 6.844, "c": 12.244, "beta": 91.93}, "sites": [["Rb", "4c", 0.158, 0, 0.119], ["Rb", "4c", 0.176, 0.036, 0.632], ["Cu", "2a", 0, 0.478, 0], ["Cu", "2b", 0, 0.529, 0.5], ["Cu", "4c", 0.001, 0.513, 0.255], ["Cl", "4c", 0.068, 0.288, 0.38], ["Cl", "4c", 0.073, 0.227, 0.894], ["Cl", "4c", 0.087, 0.783, 0.396], ["Cl", "4c", 0.093, 0.687, 0.892], ["Cl", "4c", 0.157, 0.469, 0.159], ["Cl", "4c", 0.168, 0.51, 0.658]]}}, "notes_on_the_results": {"notes": ["DFT reaches this structure both by itself and after a learned potential has taken the relaxation's first steps. No distortion of lower symmetry was looked for, except any that an order of spins or orbitals brings, so the crystal may be unstable against one.", "The crystal's relaxation began in space group C2 with 20 atoms in the primitive cell, and ended within 0.03 Å of the higher symmetry of space group C2/c.", "Through its 6 Cl, each Cu shares faces with 2 Cu. That count leaves out Rb.", "The crystal lies 9 meV per atom above another structure of this formula, one from the Materials Project in space group I4/mcm. That structure has a formation energy of −1.386 eV per atom and 24.4 Å³ per atom, and is listed with 10 atoms in its primitive cell. On its own mesh of k-points, that structure's gap is 0.4 eV in r²SCAN (a full calculation may find another magnetic order, and a gap that differs by about 1 eV).", "The relaxed crystal is itself among the listed phases, one from the Materials Project, and the Materials Project or the COD lists a sample in its space group.", "Without a U, the gap in r²SCAN of a compound with moments on an open d shell can be several times too narrow."]}, "run_times": {"relaxation_and_ground_state": ["r²SCAN single point, 3 runs (20 atoms): from 26 s (50 k-points, light settings) to 36 s (24 k-points, spin-polarised) on 4 vCPUs (AMD EPYC), summing to 98 s.", "r²SCAN single point, 14 runs (spin-polarised): from 13 s (20 atoms, 50 k-points, light settings) to 65 s (40 atoms, 36 k-points, light settings) on 16 vCPUs (AMD EPYC), summing to 6.7 min.", "r²SCAN relaxation, 7 runs (spin-polarised): from 23 s (20 atoms, 24 k-points, 6 steps) to 1.8 min (40 atoms, 54 k-points, 2 steps) on 16 vCPUs (AMD EPYC), summing to 6.4 min.", "r²SCAN single point with band energies, 2 runs (40 atoms, 54 k-points, spin-polarised): 2.9 min (bands at 53 k-points) and 3.9 min (bands at 77 k-points) on 16 vCPUs (AMD EPYC).", "Together these used 5.4 vCPU-hours."]}}